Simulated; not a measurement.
{"formula": "SrCaRhCu", "space_group": "Amm2", "property": "Bader charges", "method": {"name": "r²SCAN, with Bader's analysis of the density", "program": "our DFT code", "known_error": "In our tests on over 100 crystals, our DFT code's and VASP's mean charges of an element differed by 0.01 e in the median, and by about 0.3 e at most, in perchlorates, where our DFT code's match a calculation with all the electrons."}, "notes": ["A Bader charge is not an oxidation state: in a salt it's usually smaller, and in an alloy it also counts how the atoms share the space.", "Our own script averages the atoms' charges, and gives any maximum of the density on a bond between two like atoms of a non-metal or metalloid to those atoms.", "Electrons between the atoms, as in an electride, count as an atom's unless the density has a maximum there."], "structure": {"cell": {"a": 4.241, "b": 4.279, "c": 10.925}, "sites": [["Sr", "2a", 0, 0, 0], ["Ca", "2b", 0.5, 0, 0.2816], ["Rh", "2a", 0, 0, 0.7066], ["Cu", "2b", 0.5, 0, 0.5941]], "relaxed_in": "r²SCAN", "starting_structure": "a calculated one from the Alexandria database"}, "values": {"mean_charges_e": {"Sr": 1.24, "Ca": 1.3, "Rh": -1.62, "Cu": -0.92}, "mean_basin_volumes_Å3": {"Sr": 21.2, "Ca": 16.1, "Rh": 34.7, "Cu": 27.0}}, "ground_state": {"method": "r²SCAN", "program": "our DFT code", "energy_above_hull_meV_per_atom": 69, "magnetic_order": "none"}, "run_times": {"this_property": ["Our DFT code, r²SCAN single point with Bader charges (4 atoms, 2,048 k-points): 52 s on 4 vCPUs (AMD EPYC)."]}}